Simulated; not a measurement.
{"formula": "AgMgP2O7", "space_group": "C2", "property": "magnetic ordering temperature, exchange couplings and magnons", "method": {"name": "r²SCAN fit to collinear orders' energies, with a classical Monte Carlo", "program": "The DFT code and UppASD 6.0.2", "known_error": "Our tests had too few crystals with such spins to give its error."}, "notes": ["The couplings are from the energies of collinear orders, with the relaxed crystal held. 10 runs were made, in cells of up to 22 atoms. The k-meshes have 80 to 96 points.", "The magnons are from linear spin-wave theory without anisotropy.", "The Curie–Weiss temperature is much rougher than an ordering temperature, and can have the wrong sign where couplings compete.", "A coupling's neighbours are the number of such pairs that an atom of its first site has, on average.", "With the same couplings, quantum spins S would have mean-field and Curie–Weiss temperatures (S + 1)/S times as large as these classical ones.", "The remaining notes are on the crystal's structure and ground state.", "r²SCAN can choose the wrong magnetic order, or give one to a crystal that really has none."], "caution": "Some of these results are doubtful; see the notes after them.", "structure": {"cell": {"a": 6.718, "b": 8.455, "c": 4.556, "beta": 104.14}, "sites": [["Ag", "2a", 0, 0, 0], ["Mg", "2a", 0, 0.6193, 0], ["P", "4c", 0.2033, 0.2958, 0.4123], ["O", "2b", 0, 0.2341, 0.5], ["O", "4c", 0.1323, 0.8003, 0.2883], ["O", "4c", 0.1698, 0.4532, 0.2589], ["O", "4c", 0.2457, 0.1609, 0.2095]], "relaxed_in": "r²SCAN", "starting_structure": "a guess, made by putting other elements into another crystal's structure, and relaxing or resizing it with learned potentials"}, "values": {"neel_temperature_K": 28, "mean_field_temperature_K": 47, "curie_weiss_temperature_K": -43, "model_keeps_the_order": true, "magnon_bandwidth_meV": 25, "fastest_magnon_speed_km_per_s": 18, "slowest_magnon_speed_km_per_s": 2.3, "mean_spins_with_what_they_induce_μB": {"Ag": 1.0}, "chief_couplings": [{"pair": "Ag–Ag", "distance_Å": 4.56, "neighbours": 2, "spins": "opposed", "J_meV": 0.07}, {"pair": "Ag–Ag", "distance_Å": 5.4, "neighbours": 4, "spins": "parallel", "J_meV": 0.11}, {"pair": "Ag–Ag", "distance_Å": 6.51, "neighbours": 4, "spins": "opposed", "J_meV": -2.91}, {"pair": "Ag–Ag", "distance_Å": 6.72, "neighbours": 2, "spins": "parallel", "J_meV": 0.02}, {"pair": "Ag–Ag", "distance_Å": 7.14, "neighbours": 2, "spins": "opposed", "J_meV": -0.05}]}, "ground_state": {"method": "r²SCAN", "program": "dft", "energy_above_hull_meV_per_atom": 1, "magnetic_order": "antiferromagnetic"}, "notes_on_the_results": {"notes": ["They are fitted to E = −Σ J e·e over pairs of unit vectors, so a positive J favours parallel spins. There are 5 couplings, out to 7.1 Å, which take in those of longer bonds. They have as many terms as there are energies, so nothing tests the fit. Divalent silver is like divalent copper, for which KCuF₃ came out over four times too warm, and it has hardly been tested here.", "All of one atom's couplings add up to: Ag +12.1 meV. In such a sum each counts as positive where it favours this order. In the model, parallel spins lie 12 meV per spin above this order, with the structure held.", "In the model this order is stable against every small turn, so no spiral, canting or other order lies lower.", "The remaining notes are on the crystal's structure and ground state.", "Without a U, the gap in r²SCAN of a compound with moments on an open d shell can be several times too narrow."]}, "run_times": {"this_property": ["r²SCAN single point, 10 runs (22 atoms, spin-polarised): from 13 s to 22 s (both of those: 80 k-points) on 16 vCPUs (AMD EPYC), summing to 2.9 min.", "UppASD, classical Heisenberg Monte Carlo temperature scan with the model's ground state and spin waves (2 spins and 14 couplings per cell, supercells of some thousands of spins): 14 s on 16 vCPUs (Intel Xeon).", "Together these used 51 vCPU-minutes."]}}